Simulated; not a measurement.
{"step": "Al(CH3)ClI* → Al(CH3)I* + Cl*", "face": "Al₃Ti(110)", "about": "Part of a network of reactions for the thermal atomic layer deposition of Al3Ti on itself. The slab was cut from the crystal at rev-vdW-DF2's lattice (a = 3.833, c = 8.610 Å), and is 8.1 Å thick, with its lowest 57% of atoms held and Al outermost. In rev-vdW-DF2 it had the lowest surface energy of 23 endings of 9 low-index faces that aren't polar, each in its smallest cell, at chemical potentials midway between those of the film's equilibria with its two neighbouring solids. In rev-vdW-DF2's tests of this slab with Cl, CO and an adatom, a finer k-mesh than the energies' moved an energy of adsorption by up to 0.03 eV (1.9%), a wider cell (where the site was the same) by 0.007 eV (0.5%), and more held layers by 0.07 eV (4.5%), where the percentages are of those energies' mean size.", "method": "Plane-wave PAW DFT in our DFT code. rev-vdW-DF2 made the structures and vibrations, from starts that learned potentials proposed, and r²SCAN+rVV10, optB88-vdW and RPBE are single points on those structures. optB88-vdW is close kin to rev-vdW-DF2, so their agreement shows little, and RPBE has no dispersion, so it binds large fragments too weakly. A star marks what is adsorbed. Each fragment is alone in its cell on a clean face, where a film that grows is crowded and rough. Energies are electronic, with no zero-point energy unless they say so. The slab is Al66Ti18, with its lowest 48 atoms held, in a cell of 1.40 nm² by 25 Å, with a dipole correction. Its k-mesh is 2×2 shifted for structures and 3×3 shifted for energies, which are extrapolated from a Gaussian smearing of 0.2 eV. Each energy had a search for lower electronic states. rev-vdW-DF2's also tested for a magnet, and the other methods have spin only where it found one. Wavenumbers are with the slab held still, so by the reduced mass the stretch of a bond to one of its atoms is too low, by up to about half where that atom is much the lighter. Reactants and products are each at their lowest found, and apart, from runs that aren't among those timed here. Free molecules and solids were relaxed in rev-vdW-DF2 too, in cells and meshes of their own, and each method has one cutoff for them and the slab. Atoms count as bonded within 1.22 times the sum of their covalent radii plus 0.1 Å, and hollows of different stacking aren't told apart.", "search": "The learned potential PET-MAD began 18 scans and 40 guesses with the bonds half made, and refined the lowest, which it also tried at 24 other places. Another learned potential climbed from 32 copies of the lowest tops. DFT tried 3 of the lowest paths, and a lower one may exist. Moves between sites and conformers are taken to be faster than the step. One calculator jumped between all these structures, which is the likely cause of any warning on its trajectory's energy.", "known_errors": ["Against 15 barriers of small molecules on Ru, Rh, Ir and NiAl, derived from measurements (three are those of functionals that match molecular beams, one of them RPBE), the mean absolute error was 0.41 eV (46% of the mean size) in rev-vdW-DF2, 0.50 (55%) in r²SCAN+rVV10, 0.35 (39%) in optB88-vdW and 0.16 (18%) in RPBE. On average rev-vdW-DF2 put the 7 from the gas 0.56 eV (77%) too low, the 5 splittings on the surface 0.29 eV (31%) too low and the 3 recombinations 0.28 eV (22%) too high. In rev-vdW-DF2, 29 differences between them of over 0.2 eV (0.87 on average) were 58% off, and 86% had the right sign. So rev-vdW-DF2 missed our pass mark (0.2 eV and 25%, with differences under 50% off and 85% right in sign). RPBE met it. Trends between faces are barely tested. No measured case had a halogen, a precursor or a large ligand, or was on Mo or a silicide.", "In all 26 whole reactions that were checked against tabulated enthalpies (of metal halides, carbonyls and RuO₄), all four methods put the way from the gaseous precursor to the film too far uphill, by a mean 1.6 to 1.9 eV a molecule (47% to 57% of the mean size). Their spread doesn't show this error, and how it's shared among the steps is unknown.", "A random 162 steps were searched again on PET-MAD alone, about three times as hard and from another seed. In rev-vdW-DF2 its top was over 0.1 eV lower (about 14% of a typical barrier) in 24, and that much higher in 11. Only 10 of the lower ones were converged saddles that lead to the products, and those were at most 0.5 eV lower.", "As a test of the program alone, VASP made r²SCAN+rVV10 single points on the same structures for 1099 steps of smaller fragments without spin. Its barriers differed from our DFT code's by a mean 0.004 eV (0.6% of their mean size), and by at most 0.03."], "outcome": "The top is a saddle that was converged on DFT's forces, with a negative curvature along its mode. DFT relaxations from its two sides gave the structures before and after it. Those could stop at 0.05 eV/Å, so either may be a shelf and no true minimum.", "top_above_the_reactants_eV": {"rev-vdW-DF2": 0.21, "r²SCAN+rVV10": 0.24, "optB88-vdW": 0.22, "RPBE": 0.2, "range": "0.04 eV, 18% of their mean size (0.03 eV without RPBE)"}, "top_above_the_free_molecule_eV": {"rev-vdW-DF2": -1.68, "r²SCAN+rVV10": -1.74, "optB88-vdW": -1.66, "RPBE": -0.8, "range": "0.94 eV, 64% of their mean size (0.08 eV without RPBE)", "signs": "agree"}, "reaction_energy_eV": {"rev-vdW-DF2": 0.19, "r²SCAN+rVV10": 0.19, "optB88-vdW": 0.2, "RPBE": 0.12, "range": "0.08 eV, 46% of their mean size (0.01 eV without RPBE)", "signs": "agree"}, "rates": {"about": "By transition-state theory, at kT/h over the highest in free energy of the top and the two sides, with no tunnelling, diffusion or count of equivalent paths. Where two fragments meet, a constant is per site, and is to be multiplied by both coverages. The adsorbate's atoms vibrate harmonically on a rigid slab, with imaginary modes and those under 50 cm⁻¹ raised to that, which understates the entropy of what is loosely bound.", "°C": [200, 300, 400], "forward": {"rev-vdW-DF2_zero_point_change_to_the_top_eV": -0.01, "rev-vdW-DF2_prefactor_over_the_top_at_300_°C_per_s": "6.1e+12", "log10_rate_constant_per_s": {"rev-vdW-DF2": [10.6, 11.0, 11.3], "r²SCAN+rVV10": [10.3, 10.7, 11.1], "optB88-vdW": [10.6, 11.0, 11.2], "RPBE": [10.8, 11.2, 11.4], "range": [0.5, 0.5, 0.3], "range_without_RPBE": [0.3, 0.3, 0.2]}}, "backward": {"rev-vdW-DF2_zero_point_change_to_the_top_eV": -0.01, "rev-vdW-DF2_prefactor_over_the_top_at_300_°C_per_s": "4.1e+12", "log10_rate_constant_per_s": {"rev-vdW-DF2": [12.4, 12.4, 12.5], "r²SCAN+rVV10": [12.1, 12.2, 12.3], "optB88-vdW": [12.5, 12.5, 12.6], "RPBE": [11.8, 12.0, 12.1], "range": [0.7, 0.5, 0.5], "range_without_RPBE": [0.4, 0.3, 0.3]}}, "from_the_gas": {"about": "Of an ideal gas that is trapped at every collision, and then either leaves or takes this step, on 15 sites a nm².", "collisions_per_site_and_s_at_10_Pa": [5600.0, 5100.0, 4700.0], "log10_chance_per_collision": {"rev-vdW-DF2": [0.0, 0.0, 0.0], "r²SCAN+rVV10": [0.0, 0.0, 0.0], "optB88-vdW": [0.0, 0.0, 0.0], "RPBE": [0.0, 0.0, 0.0], "range": [0.0, 0.0, 0.0], "range_without_RPBE": [0.0, 0.0, 0.0]}}}, "in_rev-vdW-DF2": {"apart": {"Al(CH3)ClI*": "Al to 4 Al and 1 Ti; Cl to 1 Al; I to 1 Al", "Al(CH3)I*": "Al to 4 Al and 1 Ti; I to 1 Al", "Cl*": "Cl to 2 Al"}, "along_the_path": {"before": {"eV_against_the_top_on_the_structures_mesh": -0.21, "parting_Al1–Cl6_Å": 2.43, "bonded": "Al to 4 Al and 1 Ti; Cl to 1 Al; I to 1 Al"}, "top": {"eV_against_the_top_on_the_structures_mesh": 0.0, "parting_Al1–Cl6_Å": 3.37, "bonded": "Al to 4 Al and 1 Ti; Cl to 1 Al; I to 1 Al"}, "after": {"eV_against_the_top_on_the_structures_mesh": -0.05, "parting_Al1–Cl6_Å": 3.76, "bonded": "Al to 4 Al and 1 Ti; Cl to 2 Al; I to 1 Al"}}, "at_the_top": {"bonds_to_the_slab_Å": {"Al1–Ti(s)": [2.68], "Al1–Al(s)": [2.82, 2.93, 2.99, 3.03], "Cl6–Al(s)": [2.26], "I7–Al(s)": [2.73]}, "own_bonds_Å": {"Al1–C2": 1.98, "C2–H3": 1.1, "C2–H4": 1.1, "C2–H5": 1.1, "Al1–I7": 2.87}, "bader_charge_e": -1.27, "bader_charges_e": {"Al1": 0.97, "C2": -0.72, "H3": 0.01, "H4": -0.01, "H5": 0.01, "Cl6": -0.83, "I7": -0.71}, "work_function_eV": {"clean": 4.3, "with_it": 4.64}, "d_band_centre_of_the_bonded_atoms_when_clean_eV": 1.23, "largest_move_of_a_slab_atom_Å": 0.1, "wavenumbers_cm-1": "59i 20 33 52 66 67 93 135 150 187 206 250 598 622 649 1161 1385 1392 2923 2999 3013", "structure_Å": "Al1 0.00 0.00 1.41; C2 -1.04 0.56 3.00; H3 -1.19 -0.29 3.68; H4 -2.04 0.95 2.72; H5 -0.50 1.34 3.55; Cl6 2.47 2.16 2.19; I7 1.71 -1.83 2.80; Ti(s) 0.24 0.06 -1.26; Al(s) -1.14 -2.13 -0.05; Al(s) 1.60 2.21 0.10; Al(s) 1.66 -2.10 0.09; Al(s) -1.14 2.26 -0.06"}}, "notes": ["No barrier was sought between the gas and its adsorbed state."], "run_times": ["a search for a fragment's poses with the learned potential PET-MAD (91 atoms): 413 s on 16 vCPUs (AMD EPYC).", "a search for a step's saddles with the learned potential PET-MAD (91 atoms): 943 s on 16 vCPUs (AMD EPYC).", "rev-vdW-DF2 search for a saddle and its ends in our DFT code, with the learned potential PET-MAD choosing the steps, 2 runs (91 atoms): 643 to 901 s each on 16 vCPUs (Intel Xeon).", "rev-vdW-DF2 relaxation of a slab in our DFT code (84 atoms): 22 s on 16 vCPUs (AMD EPYC).", "rev-vdW-DF2 single point on a slab in our DFT code, with a search for lower electronic states, 3 runs (84 to 91 atoms): 16 to 463 s each on 16 vCPUs (AMD EPYC, Intel Xeon).", "r²SCAN+rVV10 single point on a slab in our DFT code, with a search for lower electronic states, 2 runs (84 to 91 atoms): 87 to 187 s each on 16 vCPUs (AMD EPYC, Intel Xeon).", "optB88-vdW single point on a slab in our DFT code, with a search for lower electronic states, 2 runs (84 to 91 atoms): 23 to 164 s each on 16 vCPUs (AMD EPYC, Intel Xeon).", "RPBE single point on a slab in our DFT code, with a search for lower electronic states, 2 runs (84 to 91 atoms): 21 to 142 s each on 16 vCPUs (AMD EPYC, Intel Xeon).", "searches for saddles and their ends with a learned potential, and not DFT (91 atoms): 27 s on one shared H100.", "rev-vdW-DF2 force constants of an adsorbate by finite differences in our DFT code, 2 runs (91 atoms): 207 to 345 s each on 16 vCPUs (AMD EPYC)."]}